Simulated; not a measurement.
{"formula": "Sr3CaGe2", "space_group": "Ibam", "property": "orbital make-up of the electronic states", "method": {"name": "r²SCAN, with Löwdin's projections of the states", "program": "our DFT code", "known_error": "In our tests on 61 crystals, our DFT code and VASP agreed within 0.05 eV on a centre and 1 point on a share nine times in ten, but another choice of orbitals often changes a share by 10 to 60% of itself, and typically moves a centre by 0.1 eV, or by 0.3 for an early metal's d and 0.7 for a metal's p."}, "notes": ["Our DFT code projects the states on free atoms' orbitals, made orthogonal by Löwdin's method, and our own script averages over energy, so counts and shares are approximate.", "A shell's centre is the mean energy of the middle 80% of its filled states, over all its element's atoms, and its marks are the means around their 10% and 90% points. Its count includes its share of the bonds, so a formally empty shell has one too.", "Energies are from the valence-band top, and states are counted down to −17 eV. A shell may have gaps between its marks, so its centre is a mean and needn't be a level. Weight in a distant band can pull a mark far out, and the centre too.", "The shares of the highest filled and the lowest empty state are means over any states that are degenerate with them. Those within 0.3 eV can differ, since a flatter band nearby can outweigh that state.", "The rest of the states lies in shells that aren't named, such as most elements' outer s, or in no orbital, as between the atoms. Most metals' empty p shells aren't projected on, so their neighbours' counts and shares take in part of that weight.", "The empty d shells of Sr and Ca are projected on for the shares, and not for the counts.", "The d shells of Sr and Ca are wide enough to take in part of the neighbours' states, so their weight in the filled states can be too high."], "structure": {"cell": {"a": 7.453, "b": 15.444, "c": 7.129}, "sites": [["Sr", "4a", 0, 0, 0.25], ["Sr", "8j", 0.1928, 0.3107, 0], ["Ca", "4b", 0.5, 0, 0.25], ["Ge", "8j", 0.2313, 0.6135, 0]], "relaxed_in": "r²SCAN", "starting_structure": "a calculated one from the Alexandria database"}, "values": {"filled_shells": {"Ge 4s": {"electrons_per_atom": 1.7, "centre_eV": -7.22, "lower_mark_eV": -7.5, "upper_mark_eV": -6.4}, "Ge 4p": {"electrons_per_atom": 4.4, "centre_eV": -0.91, "lower_mark_eV": -1.9, "upper_mark_eV": -0.4}}, "shares_within_0.3_eV_of_the_valence_band_top_percent": {"Ge 4p": 72, "Sr 4d": 19, "Ca 3d": 4, "the rest": 4}, "shares_within_0.3_eV_of_the_conduction_band_bottom_percent": {"Sr 4d": 45, "Ca 3d": 19, "Ge 4p": 6, "Ge 4s": 1, "the rest": 28}, "shares_of_the_highest_filled_state_percent": {"Ge 4p": 87, "Sr 4d": 7, "the rest": 5}, "shares_of_the_lowest_empty_state_percent": {"Sr 4d": 48, "Ca 3d": 14, "Ge 4p": 5, "the rest": 33}}, "ground_state": {"method": "r²SCAN", "program": "our DFT code", "energy_above_hull_meV_per_atom": 68, "magnetic_order": "none"}, "notes_on_the_results": {"notes": ["The remaining notes are on the crystal's structure and ground state.", "At its size, the gap in r²SCAN is typically 20 to 40% too narrow, by our tests, and can be under half the real one."]}, "run_times": {"this_property": ["Our DFT code, r²SCAN single point with density of states, 2 runs (12 atoms, 5×5×5 k-mesh, 9×9×9 k-mesh for the density of states): 35 to 37 s each on 16 vCPUs (AMD EPYC).", "Of these, the runs added for the analysis of the shells (methods run: r²SCAN) used 9.3 vCPU-minutes.", "Of these, the runs added for the analysis of the band edges (methods run: r²SCAN) used 9.9 vCPU-minutes.", "A calculation may also rest on runs that weren't added for it."]}}